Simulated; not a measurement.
{"formula": "C18H20Cl6N2O2Pt", "space_group": "P-1", "property": "refractive index and optical absorption", "method": {"name": "r²SCAN+rVV10 by independent particles, moved to HSE06's gap, without excitons, local fields, phonons or spin–orbit coupling", "program": "dft", "known_error": "In our tests on three crystals of molecules or rare-gas atoms the refractive index was 6 to 9% too high, partly because their relaxed cells are denser than the measured ones."}, "notes": ["If p, d or f levels of Pt form a band edge, spin–orbit coupling mixes them, which can brighten a weak or forbidden transition, though not one that parity forbids.", "If this gap lies between the filled and the empty d levels of Pt, excitations within that shell can absorb light far below it.", "The onsets rest on HSE06's gap, which is too narrow in such crystals, and leave out excitons, which lower a real edge and so take back much of that error, or reverse it. In our two tests, that gap lay 0.3 and 0.4 eV above the measured edge of absorption.", "The remaining notes are on the crystal's structure and ground state.", "In a crystal of molecules, the gap in r²SCAN+rVV10 was typically 35 to 45% narrower than by G₀W₀ in our tests.", "With spin–orbit coupling a gap in r²SCAN+rVV10 is usually too narrow, so it needn't be nearer the real one than the gap without."], "values": {"refractive_index_at_long_wavelengths": 1.9, "electronic_permittivity": 3.62, "refractive_index_at_589_nm": 1.98, "refractive_index_at_589_nm_by_polarisation": {"at 22° from a": 1.76, "at 50° from c": 2.0, "at 34° from b": 2.16}, "birefringence_at_long_wavelengths": 0.347, "birefringence_at_589_nm": 0.404, "abbe_number": 15, "onset_of_direct_absorption_at_1_per_μm_eV": 3.55, "onset_above_band_gap_eV": 0.2, "onset_of_direct_absorption_at_10_per_μm_eV": 3.89, "direct_absorption_at_589_nm_per_μm": 0, "efficiency_of_an_ideal_solar_cell_0.5_μm_thick_by_direct_absorption_percent": 1.1}, "structure": {"cell": {"a": 7.037, "b": 7.994, "c": 10.629, "alpha": 80.38, "beta": 68.76, "gamma": 79.21}, "sites": [["N", "2i", 0.359, 0.4954, 0.2812], ["H", "2i", 0.1129, 0.4251, 0.7426], ["H", "2i", 0.1317, 0.1973, 0.6034], ["H", "2i", 0.1689, 0.7187, 0.7529], ["H", "2i", 0.2227, 0.1048, 0.3714], ["H", "2i", 0.3159, 0.9043, 0.5429], ["H", "2i", 0.2998, 0.3008, 0.9555], ["H", "2i", 0.3767, 0.3072, 0.1668], ["H", "2i", 0.4078, 0.8013, 0.3168], ["H", "2i", 0.4313, 0.573, 0.1922], ["H", "2i", 0.486, 0.8009, 0.0542], ["Pt", "1a", 0, 0, 0], ["C", "2i", 0.1753, 0.5085, 0.6505], ["C", "2i", 0.1956, 0.2812, 0.5115], ["C", "2i", 0.207, 0.6713, 0.6558], ["C", "2i", 0.2248, 0.4468, 0.524], ["C", "2i", 0.247, 0.2292, 0.3851], ["C", "2i", 0.2894, 0.7776, 0.5354], ["C", "2i", 0.3081, 0.5561, 0.4039], ["C", "2i", 0.3312, 0.3403, 0.2695], ["C", "2i", 0.34, 0.722, 0.4101], ["O", "2i", 0.4386, 0.3143, 0.9473], ["Cl", "2i", 0.0467, 0.7012, 0.0147], ["Cl", "2i", 0.1802, 0.9851, 0.1486], ["Cl", "2i", 0.3055, 1.0048, 0.8146]], "relaxed_in": "r²SCAN+rVV10", "starting_structure": "a measured one from the Crystallography Open Database"}, "ground_state": {"method": "r²SCAN+rVV10", "program": "dft", "energy_above_hull_meV_per_atom": 150, "magnetic_order": "none"}, "notes_on_the_results": {"notes": ["Every transition is moved up by 0.92 eV, which makes the least direct gap 3.38 eV, as in HSE06. The band gap in HSE06 is 3.35 eV, and without phonons nothing is absorbed between the two.", "The transition across r²SCAN+rVV10's least direct gap, at Γ, is forbidden or nearly so: its Kane energy 2|p|²/m is under 0.01 eV. The first transition at that point whose mean Kane energy is 1 eV or more lies 0.76 eV higher.", "The polarisations' onsets lie close together: their spread, from where one reaches 1 per μm to where all do, is 0.07 eV.", "Up to 10 eV, the mean ε₂, smoothed by 0.1 eV, has peaks of 4.0 at 4.7 eV, 6.0 at 5.9 eV and 1.9 at 8.4 eV."]}, "run_times": {"this_property": ["HSE06 single point with band energies (49 atoms, 18 k-points, bands at 7 k-points): 37 s on 32 vCPUs (Intel Xeon).", "r²SCAN+rVV10 single point with independent-particle optics (49 atoms, 40 k-points, 218 bands, k·p interpolation between the k-points): 40 s on 16 vCPUs (Intel Xeon).", "r²SCAN+rVV10 single point with independent-particle optics (49 atoms, 40 k-points, 1 k-point for the optics, 70 empty bands): 21 s on 16 vCPUs (AMD EPYC).", "Together these used 36 vCPU-minutes."]}}